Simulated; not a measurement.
{"series": "Ions by the loss of X from CuX2, in the gas", "what_changes": "the ligand X", "about": "These values are gathered from the members' own records, and the series may have further members that aren't given here. A pair of members is compared in the methods that have both. The methods disagree on it if two put it in opposite orders, each by more than any stated margin, and it's otherwise too close to tell if one is within that margin. Signs are counted likewise. A percentage is null where the mean size is within the margin. Agreement between methods doesn't show that they're right.", "quantities": [{"quantity": "the threshold at 0 K of dissociative attachment, with the electron on what is lost, in eV", "methods_and_checks": ["A threshold is the least energy that an electron has to bring for the parts at rest, with no barrier or resonance calculated, and a negative one means that the step gives out energy. Single points in PySCF, in a triple-zeta basis with diffuse functions (quadruple zeta for CCSD(T)), on ωB97X-D3(BJ) structures, with a shared spin–orbit shift and, unless the value is vertical, zero-point energy. A member may never have been made. Each ion has the lowest form that any start reached. Other isomers weren't searched for, and may lie lower. Thresholds of attachment aren't checked against measurements."], "members": [{"member": "e⁻ + CuCp2 → CuCp + Cp⁻ (X = Cp)", "ωB97M-V": 0.1, "PBE0-D3(BJ)": 0.36, "r²SCAN-D4": 0.76, "B2GP-PLYP-D3(BJ)": -0.38}, {"member": "e⁻ + Cu(MeCp)2 → Cu(MeCp) + MeCp⁻ (X = MeCp, methylcyclopentadienyl)", "ωB97M-V": 0.37, "PBE0-D3(BJ)": 0.66, "r²SCAN-D4": 1.08, "B2GP-PLYP-D3(BJ)": 0.05}, {"member": "e⁻ + Cu(allyl)2 → Cu(allyl) + allyl⁻ (X = allyl, allyl)", "ωB97M-V": 0.9, "PBE0-D3(BJ)": 1.09, "r²SCAN-D4": 1.46, "B2GP-PLYP-D3(BJ)": 0.97, "CCSD(T)": 1.21}, {"member": "e⁻ + CuH2 → CuH + H⁻ (X = H)", "ωB97M-V": 0.55, "PBE0-D3(BJ)": 0.74, "r²SCAN-D4": 0.93, "B2GP-PLYP-D3(BJ)": 0.08, "CCSD(T)": 0.49}, {"member": "e⁻ + CuMe2 → CuMe + CH3⁻ (X = Me)", "note": "The double hybrid lies 0.70 eV outside the other functionals' range for this value. Either side may be wrong, as where one determinant describes a species badly.", "ωB97M-V": 1.15, "PBE0-D3(BJ)": 1.34, "r²SCAN-D4": 1.54, "B2GP-PLYP-D3(BJ)": 0.46, "CCSD(T)": 1.05}, {"member": "e⁻ + CuF2 → CuF + F⁻ (X = F)", "ωB97M-V": 0.42, "PBE0-D3(BJ)": 0.59, "r²SCAN-D4": 0.74, "B2GP-PLYP-D3(BJ)": -0.06, "CCSD(T)": 0.44}, {"member": "e⁻ + CuCl2 → CuCl + Cl⁻ (X = Cl)", "note": "The double hybrid lies 0.62 eV outside the other functionals' range for this value. Either side may be wrong, as where one determinant describes a species badly.", "ωB97M-V": -1.05, "PBE0-D3(BJ)": -0.76, "r²SCAN-D4": -0.37, "B2GP-PLYP-D3(BJ)": -1.67, "CCSD(T)": -1.04}, {"member": "e⁻ + CuBr2 → CuBr + Br⁻ (X = Br)", "note": "The double hybrid lies 0.67 eV outside the other functionals' range for this value. Either side may be wrong, as where one determinant describes a species badly.", "ωB97M-V": -1.26, "PBE0-D3(BJ)": -0.94, "r²SCAN-D4": -0.53, "B2GP-PLYP-D3(BJ)": -1.93, "CCSD(T)": -1.28}, {"member": "e⁻ + CuI2 → CuI + I⁻ (X = I)", "note": "The double hybrid lies 0.77 eV outside the other functionals' range for this value. Either side may be wrong, as where one determinant describes a species badly.", "ωB97M-V": -1.44, "PBE0-D3(BJ)": -1.06, "r²SCAN-D4": -0.65, "B2GP-PLYP-D3(BJ)": -2.21, "CCSD(T)": -1.44}, {"member": "e⁻ + Cu(NH2)2 → Cu(NH2) + NH2⁻ (X = NH2, amido)", "note": "The double hybrid lies 0.73 eV outside the other functionals' range for this value. Either side may be wrong, as where one determinant describes a species badly.", "ωB97M-V": 1.98, "PBE0-D3(BJ)": 2.26, "r²SCAN-D4": 2.59, "B2GP-PLYP-D3(BJ)": 1.26, "CCSD(T)": 1.92}, {"member": "e⁻ + Cu(NMe2)2 → Cu(NMe2) + NMe2⁻ (X = NMe2, dimethylamido)", "ωB97M-V": 1.98, "PBE0-D3(BJ)": 2.26, "r²SCAN-D4": 2.61, "B2GP-PLYP-D3(BJ)": 1.41}, {"member": "e⁻ + Cu(OH)2 → Cu(OH) + OH⁻ (X = OH, hydroxo)", "note": "The double hybrid lies 0.68 eV outside the other functionals' range for this value. Either side may be wrong, as where one determinant describes a species badly.", "ωB97M-V": 1.23, "PBE0-D3(BJ)": 1.49, "r²SCAN-D4": 1.83, "B2GP-PLYP-D3(BJ)": 0.55, "CCSD(T)": 1.15}, {"member": "e⁻ + Cu(OMe)2 → Cu(OMe) + OCH3⁻ (X = OMe, methoxo)", "note": "The double hybrid lies 0.67 eV outside the other functionals' range for this value. Either side may be wrong, as where one determinant describes a species badly.", "ωB97M-V": 1.0, "PBE0-D3(BJ)": 1.23, "r²SCAN-D4": 1.63, "B2GP-PLYP-D3(BJ)": 0.33, "CCSD(T)": 1.02}, {"member": "e⁻ + Cu(O2CH)2 → Cu(O2CH) + O2CH⁻ (X = O2CH, formato)", "ωB97M-V": 0.04, "PBE0-D3(BJ)": 0.22, "r²SCAN-D4": 0.59, "B2GP-PLYP-D3(BJ)": -0.49, "CCSD(T)": 0.15}, {"member": "e⁻ + Cu(OAc)2 → Cu(OAc) + OAc⁻ (X = OAc, acetato)", "ωB97M-V": 0.38, "PBE0-D3(BJ)": 0.58, "r²SCAN-D4": 0.96, "B2GP-PLYP-D3(BJ)": -0.14}, {"member": "e⁻ + Cu(acac)2 → Cu(acac) + acac⁻ (X = acac, acetylacetonato)", "ωB97M-V": 0.31, "PBE0-D3(BJ)": 0.48, "r²SCAN-D4": 0.75, "B2GP-PLYP-D3(BJ)": -0.18}, {"member": "e⁻ + Cu(hfac)2 → Cu(hfac) + hfac⁻ (X = hfac, hexafluoroacetylacetonato)", "ωB97M-V": -0.85, "PBE0-D3(BJ)": -0.66, "r²SCAN-D4": -0.37, "B2GP-PLYP-D3(BJ)": -1.33}, {"member": "e⁻ + Cu(thd)2 → Cu(thd) + thd⁻ (X = thd, 2,2,6,6-tetramethyl-3,5-heptanedionato)", "ωB97M-V": 0.43, "PBE0-D3(BJ)": 0.6, "r²SCAN-D4": 0.85, "B2GP-PLYP-D3(BJ)": -0.05}, {"member": "e⁻ + Cu(Me-amd)2 → Cu(Me-amd) + Me-amd⁻ (X = Me-amd, N,N'-dimethylacetamidinato)", "ωB97M-V": 1.11, "PBE0-D3(BJ)": 1.36, "r²SCAN-D4": 1.5, "B2GP-PLYP-D3(BJ)": 0.66}, {"member": "e⁻ + Cu(dmae)2 → Cu(dmae) + dmae⁻ (X = dmae, 2-dimethylaminoethoxo)", "ωB97M-V": 1.91, "PBE0-D3(BJ)": 2.02, "r²SCAN-D4": 2.25, "B2GP-PLYP-D3(BJ)": 1.45}, {"member": "e⁻ + Cu(dmap)2 → Cu(dmap) + dmap⁻ (X = dmap, 1-dimethylamino-2-propoxo)", "ωB97M-V": 1.9, "PBE0-D3(BJ)": 2.02, "r²SCAN-D4": 2.24, "B2GP-PLYP-D3(BJ)": 1.44}], "agreement": {"margin": 0.05, "all methods": {"on_each_member's_sign": {"agree": 14, "disagree": 5, "too_close_to_tell": 2}, "on_each_pair's_order": {"agree": 182, "disagree": 13, "too_close_to_tell": 15}}, "PBE0-D3(BJ) against ωB97M-V": {"on_each_member's_sign": {"agree": 20, "disagree": 0, "too_close_to_tell": 1}, "on_each_pair's_order": {"agree": 201, "disagree": 1, "too_close_to_tell": 8}, "mean_difference": 0.225, "mean_absolute_difference_as_percent_of_the_mean_size": 23.2, "mean_absolute_difference_in_changes_between_members_as_percent_of_their_mean_size": 6.5}, "r²SCAN-D4 against ωB97M-V": {"on_each_member's_sign": {"agree": 20, "disagree": 0, "too_close_to_tell": 1}, "on_each_pair's_order": {"agree": 192, "disagree": 4, "too_close_to_tell": 14}, "mean_difference": 0.535, "mean_absolute_difference_as_percent_of_the_mean_size": 55.2, "mean_absolute_difference_in_changes_between_members_as_percent_of_their_mean_size": 14.2}, "B2GP-PLYP-D3(BJ) against ωB97M-V": {"on_each_member's_sign": {"agree": 14, "disagree": 4, "too_close_to_tell": 3}, "on_each_pair's_order": {"agree": 190, "disagree": 8, "too_close_to_tell": 12}, "mean_difference": -0.521, "mean_absolute_difference_as_percent_of_the_mean_size": 54.4, "mean_absolute_difference_in_changes_between_members_as_percent_of_their_mean_size": 15.0}, "CCSD(T) against ωB97M-V": {"on_each_member's_sign": {"agree": 10, "disagree": 0, "too_close_to_tell": 1}, "on_each_pair's_order": {"agree": 50, "disagree": 3, "too_close_to_tell": 2}, "mean_difference": 0.0136, "mean_absolute_difference_as_percent_of_the_mean_size": 7.2, "mean_absolute_difference_in_changes_between_members_as_percent_of_their_mean_size": 9.0}}}, {"quantity": "the threshold at 0 K of dissociative ionisation, in eV", "methods_and_checks": ["A threshold is the least energy that an electron has to bring for the parts at rest, with no barrier or resonance calculated, and a negative one means that the step gives out energy. Single points in PySCF, in a triple-zeta basis with diffuse functions (quadruple zeta for CCSD(T)), on ωB97X-D3(BJ) structures, with a shared spin–orbit shift and, unless the value is vertical, zero-point energy. A member may never have been made. Each ion has the lowest form that any start reached. Other isomers weren't searched for, and may lie lower. The check that follows covers only the members that are marked as within it. On 16 measured thresholds of dissociative ionisation (of halomethanes, three hydrides and three carbonyls), ωB97M-V is off by a mean of 0.25 eV (2.1%), which passes the limit of 3% that was set beforehand, as do its trends."], "members": [{"member": "e⁻ + CuCp2 → CuCp⁺ + Cp + 2 e⁻ (X = Cp)", "ωB97M-V": 9.39, "PBE0-D3(BJ)": 9.52, "r²SCAN-D4": 9.79, "B2GP-PLYP-D3(BJ)": 9.05}, {"member": "e⁻ + Cu(MeCp)2 → Cu(MeCp)⁺ + MeCp + 2 e⁻ (X = MeCp, methylcyclopentadienyl)", "ωB97M-V": 9.17, "PBE0-D3(BJ)": 9.32, "r²SCAN-D4": 9.61, "B2GP-PLYP-D3(BJ)": 8.99}, {"member": "e⁻ + Cu(allyl)2 → Cu(allyl)⁺ + allyl + 2 e⁻ (X = allyl, allyl)", "note": "ωB97M-V is 0.38 eV from CCSD(T) for this value, so the main value is unsure.", "ωB97M-V": 8.63, "PBE0-D3(BJ)": 8.75, "r²SCAN-D4": 9.1, "B2GP-PLYP-D3(BJ)": 8.81, "CCSD(T)": 9.01}, {"member": "e⁻ + CuH2 → CuH⁺ + H + 2 e⁻ (X = H)", "ωB97M-V": 10.69, "PBE0-D3(BJ)": 10.69, "r²SCAN-D4": 11.06, "B2GP-PLYP-D3(BJ)": 10.59, "CCSD(T)": 10.69}, {"member": "e⁻ + CuMe2 → CuMe⁺ + CH3 + 2 e⁻ (X = Me)", "note": "The double hybrid lies 0.69 eV outside the other functionals' range for this value. Either side may be wrong, as where one determinant describes a species badly.", "ωB97M-V": 9.79, "PBE0-D3(BJ)": 9.83, "r²SCAN-D4": 10.04, "B2GP-PLYP-D3(BJ)": 9.1, "CCSD(T)": 9.75}, {"member": "e⁻ + CuF2 → CuF⁺ + F + 2 e⁻ (X = F)", "ωB97M-V": 14.11, "PBE0-D3(BJ)": 14.08, "r²SCAN-D4": 14.3, "B2GP-PLYP-D3(BJ)": 14.25, "CCSD(T)": 14.33}, {"member": "e⁻ + CuCl2 → CuCl⁺ + Cl + 2 e⁻ (X = Cl)", "note": "The double hybrid lies 0.62 eV outside the other functionals' range for this value. Either side may be wrong, as where one determinant describes a species badly.", "ωB97M-V": 12.58, "PBE0-D3(BJ)": 12.7, "r²SCAN-D4": 13.03, "B2GP-PLYP-D3(BJ)": 11.96, "CCSD(T)": 12.61}, {"member": "e⁻ + CuBr2 → CuBr⁺ + Br + 2 e⁻ (X = Br)", "ωB97M-V": 11.45, "PBE0-D3(BJ)": 11.79, "r²SCAN-D4": 12.19, "B2GP-PLYP-D3(BJ)": 10.85, "CCSD(T)": 11.54}, {"member": "e⁻ + CuI2 → CuI⁺ + I + 2 e⁻ (X = I)", "note": "The double hybrid lies 0.74 eV outside the other functionals' range for this value. Either side may be wrong, as where one determinant describes a species badly. The spin–orbit shift, which is only rough for a transition metal's ions, is 0.35 eV for this value.", "ωB97M-V": 10.23, "PBE0-D3(BJ)": 10.71, "r²SCAN-D4": 11.1, "B2GP-PLYP-D3(BJ)": 9.49, "CCSD(T)": 10.28}, {"member": "e⁻ + Cu(NH2)2 → Cu(NH2)⁺ + NH2 + 2 e⁻ (X = NH2, amido)", "note": "The double hybrid lies 0.67 eV outside the other functionals' range for this value. Either side may be wrong, as where one determinant describes a species badly.", "ωB97M-V": 10.53, "PBE0-D3(BJ)": 10.65, "r²SCAN-D4": 11.03, "B2GP-PLYP-D3(BJ)": 9.86, "CCSD(T)": 10.59}, {"member": "e⁻ + Cu(NMe2)2 → Cu(NMe2)⁺ + NMe2 + 2 e⁻ (X = NMe2, dimethylamido)", "note": "Cu(NMe2)⁺ keeps 1 imaginary mode, of up to 76i cm⁻¹, which pushing the atoms that way didn't remove.", "ωB97M-V": 9.13, "PBE0-D3(BJ)": 9.31, "r²SCAN-D4": 9.75, "B2GP-PLYP-D3(BJ)": 8.65}, {"member": "e⁻ + Cu(OH)2 → Cu(OH)⁺ + OH + 2 e⁻ (X = OH, hydroxo)", "ωB97M-V": 12.15, "PBE0-D3(BJ)": 12.2, "r²SCAN-D4": 12.57, "B2GP-PLYP-D3(BJ)": 11.73, "CCSD(T)": 12.31}, {"member": "e⁻ + Cu(OMe)2 → Cu(OMe)⁺ + OCH3 + 2 e⁻ (X = OMe, methoxo)", "ωB97M-V": 10.74, "PBE0-D3(BJ)": 10.82, "r²SCAN-D4": 11.29, "B2GP-PLYP-D3(BJ)": 10.28, "CCSD(T)": 11.01}, {"member": "e⁻ + Cu(O2CH)2 → Cu(O2CH)⁺ + O2CH + 2 e⁻ (X = O2CH, formato)", "note": "ωB97M-V is 0.37 eV from CCSD(T) for this value, so the main value is unsure.", "ωB97M-V": 12.53, "PBE0-D3(BJ)": 12.35, "r²SCAN-D4": 12.34, "B2GP-PLYP-D3(BJ)": 12.83, "CCSD(T)": 12.9}, {"member": "e⁻ + Cu(OAc)2 → Cu(OAc)⁺ + OAc + 2 e⁻ (X = OAc, acetato)", "ωB97M-V": 12.12, "PBE0-D3(BJ)": 11.89, "r²SCAN-D4": 11.86, "B2GP-PLYP-D3(BJ)": 12.24}, {"member": "e⁻ + Cu(acac)2 → Cu(acac)⁺ + acac + 2 e⁻ (X = acac, acetylacetonato)", "ωB97M-V": 10.76, "PBE0-D3(BJ)": 10.65, "r²SCAN-D4": 10.72, "B2GP-PLYP-D3(BJ)": 11.03}, {"member": "e⁻ + Cu(hfac)2 → Cu(hfac)⁺ + hfac + 2 e⁻ (X = hfac, hexafluoroacetylacetonato)", "ωB97M-V": 12.06, "PBE0-D3(BJ)": 11.97, "r²SCAN-D4": 12.02, "B2GP-PLYP-D3(BJ)": 12.44}, {"member": "e⁻ + Cu(thd)2 → Cu(thd)⁺ + thd + 2 e⁻ (X = thd, 2,2,6,6-tetramethyl-3,5-heptanedionato)", "ωB97M-V": 10.76, "PBE0-D3(BJ)": 10.6, "r²SCAN-D4": 10.62, "B2GP-PLYP-D3(BJ)": 11.02}, {"member": "e⁻ + Cu(Me-amd)2 → Cu(Me-amd)⁺ + Me-amd + 2 e⁻ (X = Me-amd, N,N'-dimethylacetamidinato)", "ωB97M-V": 9.6, "PBE0-D3(BJ)": 9.63, "r²SCAN-D4": 9.72, "B2GP-PLYP-D3(BJ)": 9.37}, {"member": "e⁻ + Cu(dmae)2 → Cu(dmae)⁺ + dmae + 2 e⁻ (X = dmae, 2-dimethylaminoethoxo)", "ωB97M-V": 10.75, "PBE0-D3(BJ)": 10.47, "r²SCAN-D4": 10.47, "B2GP-PLYP-D3(BJ)": 10.95}, {"member": "e⁻ + Cu(dmap)2 → Cu(dmap)⁺ + dmap + 2 e⁻ (X = dmap, 1-dimethylamino-2-propoxo)", "ωB97M-V": 10.75, "PBE0-D3(BJ)": 10.46, "r²SCAN-D4": 10.45, "B2GP-PLYP-D3(BJ)": 10.94}], "agreement": {"margin": 0.05, "all methods": {"on_each_member's_sign": {"agree": 21, "disagree": 0}, "on_each_pair's_order": {"agree": 164, "disagree": 35, "too_close_to_tell": 11}}, "PBE0-D3(BJ) against ωB97M-V": {"on_each_member's_sign": {"agree": 21, "disagree": 0}, "on_each_pair's_order": {"agree": 180, "disagree": 11, "too_close_to_tell": 19}, "mean_difference": 0.0224, "mean_absolute_difference_as_percent_of_the_mean_size": 1.4, "mean_absolute_difference_in_changes_between_members_as_percent_of_their_mean_size": 14.1}, "r²SCAN-D4 against ωB97M-V": {"on_each_member's_sign": {"agree": 21, "disagree": 0}, "on_each_pair's_order": {"agree": 174, "disagree": 18, "too_close_to_tell": 18}, "mean_difference": 0.245, "mean_absolute_difference_as_percent_of_the_mean_size": 3.4, "mean_absolute_difference_in_changes_between_members_as_percent_of_their_mean_size": 26.2}, "B2GP-PLYP-D3(BJ) against ωB97M-V": {"on_each_member's_sign": {"agree": 21, "disagree": 0}, "on_each_pair's_order": {"agree": 185, "disagree": 10, "too_close_to_tell": 15}, "mean_difference": -0.166, "mean_absolute_difference_as_percent_of_the_mean_size": 3.3, "mean_absolute_difference_in_changes_between_members_as_percent_of_their_mean_size": 28.8}, "CCSD(T) against ωB97M-V": {"on_each_member's_sign": {"agree": 11, "disagree": 0}, "on_each_pair's_order": {"agree": 53, "disagree": 0, "too_close_to_tell": 2}, "mean_difference": 0.145, "mean_absolute_difference_as_percent_of_the_mean_size": 1.4, "mean_absolute_difference_in_changes_between_members_as_percent_of_their_mean_size": 9.6}}}, {"quantity": "the threshold at 0 K of dissociative attachment, with the electron on what remains, in eV", "methods_and_checks": ["A threshold is the least energy that an electron has to bring for the parts at rest, with no barrier or resonance calculated, and a negative one means that the step gives out energy. Single points in PySCF, in a triple-zeta basis with diffuse functions (quadruple zeta for CCSD(T)), on ωB97X-D3(BJ) structures, with a shared spin–orbit shift and, unless the value is vertical, zero-point energy. A member may never have been made. Each ion has the lowest form that any start reached. Other isomers weren't searched for, and may lie lower. Thresholds of attachment aren't checked against measurements."], "members": [{"member": "e⁻ + CuCp2 → CuCp⁻ + Cp (X = Cp)", "note": "CuCp⁻ keeps 1 imaginary mode, of up to 67i cm⁻¹, which pushing the atoms that way didn't remove.", "ωB97M-V": 1.16, "PBE0-D3(BJ)": 1.21, "r²SCAN-D4": 1.39, "B2GP-PLYP-D3(BJ)": 0.66}, {"member": "e⁻ + Cu(MeCp)2 → Cu(MeCp)⁻ + MeCp (X = MeCp, methylcyclopentadienyl)", "ωB97M-V": 1.25, "PBE0-D3(BJ)": 1.33, "r²SCAN-D4": 1.51, "B2GP-PLYP-D3(BJ)": 0.9}, {"member": "e⁻ + Cu(allyl)2 → Cu(allyl)⁻ + allyl (X = allyl, allyl)", "ωB97M-V": 0.8, "PBE0-D3(BJ)": 0.81, "r²SCAN-D4": 1.01, "B2GP-PLYP-D3(BJ)": 0.85, "CCSD(T)": 1.06}, {"member": "e⁻ + CuH2 → CuH⁻ + H (X = H)", "note": "The double hybrid lies 0.63 eV outside the other functionals' range for this value. Either side may be wrong, as where one determinant describes a species badly.", "ωB97M-V": 0.98, "PBE0-D3(BJ)": 0.86, "r²SCAN-D4": 1.03, "B2GP-PLYP-D3(BJ)": 0.23, "CCSD(T)": 0.81}, {"member": "e⁻ + CuMe2 → CuMe⁻ + CH3 (X = Me)", "note": "The double hybrid lies 0.77 eV outside the other functionals' range for this value. Either side may be wrong, as where one determinant describes a species badly.", "ωB97M-V": 0.89, "PBE0-D3(BJ)": 0.83, "r²SCAN-D4": 0.89, "B2GP-PLYP-D3(BJ)": 0.07, "CCSD(T)": 0.71}, {"member": "e⁻ + CuF2 → CuF⁻ + F (X = F)", "ωB97M-V": 2.56, "PBE0-D3(BJ)": 2.48, "r²SCAN-D4": 2.51, "B2GP-PLYP-D3(BJ)": 2.05, "CCSD(T)": 2.56}, {"member": "e⁻ + CuCl2 → CuCl⁻ + Cl (X = Cl)", "note": "The double hybrid lies 0.75 eV outside the other functionals' range for this value. Either side may be wrong, as where one determinant describes a species badly.", "ωB97M-V": 1.26, "PBE0-D3(BJ)": 1.36, "r²SCAN-D4": 1.64, "B2GP-PLYP-D3(BJ)": 0.51, "CCSD(T)": 1.15}, {"member": "e⁻ + CuBr2 → CuBr⁻ + Br (X = Br)", "note": "The double hybrid lies 0.71 eV outside the other functionals' range for this value. Either side may be wrong, as where one determinant describes a species badly.", "ωB97M-V": 0.66, "PBE0-D3(BJ)": 0.91, "r²SCAN-D4": 1.21, "B2GP-PLYP-D3(BJ)": -0.05, "CCSD(T)": 0.61}, {"member": "e⁻ + CuI2 → CuI⁻ + I (X = I)", "note": "The double hybrid lies 0.81 eV outside the other functionals' range for this value. Either side may be wrong, as where one determinant describes a species badly.", "ωB97M-V": 0.15, "PBE0-D3(BJ)": 0.48, "r²SCAN-D4": 0.77, "B2GP-PLYP-D3(BJ)": -0.66, "CCSD(T)": 0.1}, {"member": "e⁻ + Cu(NH2)2 → Cu(NH2)⁻ + NH2 (X = NH2, amido)", "note": "The double hybrid lies 0.79 eV outside the other functionals' range for this value. Either side may be wrong, as where one determinant describes a species badly.", "ωB97M-V": 2.03, "PBE0-D3(BJ)": 2.06, "r²SCAN-D4": 2.27, "B2GP-PLYP-D3(BJ)": 1.24, "CCSD(T)": 1.95}, {"member": "e⁻ + Cu(NMe2)2 → Cu(NMe2)⁻ + NMe2 (X = NMe2, dimethylamido)", "ωB97M-V": 1.65, "PBE0-D3(BJ)": 1.78, "r²SCAN-D4": 2.03, "B2GP-PLYP-D3(BJ)": 1.08}, {"member": "e⁻ + Cu(OH)2 → Cu(OH)⁻ + OH (X = OH, hydroxo)", "note": "The double hybrid lies 0.70 eV outside the other functionals' range for this value. Either side may be wrong, as where one determinant describes a species badly.", "ωB97M-V": 2.05, "PBE0-D3(BJ)": 2.05, "r²SCAN-D4": 2.28, "B2GP-PLYP-D3(BJ)": 1.35, "CCSD(T)": 1.98}, {"member": "e⁻ + Cu(OMe)2 → Cu(OMe)⁻ + OCH3 (X = OMe, methoxo)", "note": "The double hybrid lies 0.65 eV outside the other functionals' range for this value. Either side may be wrong, as where one determinant describes a species badly.", "ωB97M-V": 1.46, "PBE0-D3(BJ)": 1.5, "r²SCAN-D4": 1.78, "B2GP-PLYP-D3(BJ)": 0.81, "CCSD(T)": 1.52}, {"member": "e⁻ + Cu(O2CH)2 → Cu(O2CH)⁻ (rearranged) + O2CH (X = O2CH, formato)", "note": "Cu(O2CH)⁻ has 1 stretched or broken Cu–O bond (3.14 Å). So this value isn't comparable with an intact ion's.", "ωB97M-V": 2.4, "PBE0-D3(BJ)": 2.26, "r²SCAN-D4": 2.32, "B2GP-PLYP-D3(BJ)": 1.91, "CCSD(T)": 2.56}, {"member": "e⁻ + Cu(OAc)2 → Cu(OAc)⁻ (rearranged) + OAc (X = OAc, acetato)", "note": "Cu(OAc)⁻ has 1 stretched or broken Cu–O bond (4.08 Å). So this value isn't comparable with an intact ion's.", "ωB97M-V": 2.59, "PBE0-D3(BJ)": 2.42, "r²SCAN-D4": 2.46, "B2GP-PLYP-D3(BJ)": 1.91}, {"member": "e⁻ + Cu(acac)2 → Cu(acac)⁻ + acac (X = acac, acetylacetonato)", "ωB97M-V": 2.73, "PBE0-D3(BJ)": 2.76, "r²SCAN-D4": 2.95, "B2GP-PLYP-D3(BJ)": 2.36}, {"member": "e⁻ + Cu(hfac)2 → Cu(hfac)⁻ + hfac (X = hfac, hexafluoroacetylacetonato)", "ωB97M-V": 1.65, "PBE0-D3(BJ)": 1.77, "r²SCAN-D4": 1.92, "B2GP-PLYP-D3(BJ)": 1.38}, {"member": "e⁻ + Cu(thd)2 → Cu(thd)⁻ + thd (X = thd, 2,2,6,6-tetramethyl-3,5-heptanedionato)", "ωB97M-V": 2.83, "PBE0-D3(BJ)": 2.86, "r²SCAN-D4": 3.01, "B2GP-PLYP-D3(BJ)": 2.47}, {"member": "e⁻ + Cu(Me-amd)2 → Cu(Me-amd)⁻ (rearranged) + Me-amd (X = Me-amd, N,N'-dimethylacetamidinato)", "note": "Cu(Me-amd)⁻ has 1 stretched or broken Cu–N bond (4.17 Å). So this value isn't comparable with an intact ion's.", "ωB97M-V": 1.99, "PBE0-D3(BJ)": 2.01, "r²SCAN-D4": 1.95, "B2GP-PLYP-D3(BJ)": 1.58}, {"member": "e⁻ + Cu(dmae)2 → Cu(dmae)⁻ + dmae (X = dmae, 2-dimethylaminoethoxo)", "ωB97M-V": 3.29, "PBE0-D3(BJ)": 3.08, "r²SCAN-D4": 3.12, "B2GP-PLYP-D3(BJ)": 2.93}, {"member": "e⁻ + Cu(dmap)2 → Cu(dmap)⁻ + dmap (X = dmap, 1-dimethylamino-2-propoxo)", "ωB97M-V": 3.32, "PBE0-D3(BJ)": 3.13, "r²SCAN-D4": 3.15, "B2GP-PLYP-D3(BJ)": 2.97}], "agreement": {"margin": 0.05, "all methods": {"on_each_member's_sign": {"agree": 19, "disagree": 1, "too_close_to_tell": 1}, "on_each_pair's_order": {"agree": 183, "disagree": 15, "too_close_to_tell": 12}}, "PBE0-D3(BJ) against ωB97M-V": {"on_each_member's_sign": {"agree": 21, "disagree": 0}, "on_each_pair's_order": {"agree": 197, "disagree": 2, "too_close_to_tell": 11}, "mean_difference": 0.0119, "mean_absolute_difference_as_percent_of_the_mean_size": 5.8, "mean_absolute_difference_in_changes_between_members_as_percent_of_their_mean_size": 14.9}, "r²SCAN-D4 against ωB97M-V": {"on_each_member's_sign": {"agree": 21, "disagree": 0}, "on_each_pair's_order": {"agree": 195, "disagree": 5, "too_close_to_tell": 10}, "mean_difference": 0.167, "mean_absolute_difference_as_percent_of_the_mean_size": 12.7, "mean_absolute_difference_in_changes_between_members_as_percent_of_their_mean_size": 24.8}, "B2GP-PLYP-D3(BJ) against ωB97M-V": {"on_each_member's_sign": {"agree": 19, "disagree": 1, "too_close_to_tell": 1}, "on_each_pair's_order": {"agree": 192, "disagree": 8, "too_close_to_tell": 10}, "mean_difference": -0.531, "mean_absolute_difference_as_percent_of_the_mean_size": 29.8, "mean_absolute_difference_in_changes_between_members_as_percent_of_their_mean_size": 24.2}, "CCSD(T) against ωB97M-V": {"on_each_member's_sign": {"agree": 11, "disagree": 0}, "on_each_pair's_order": {"agree": 51, "disagree": 2, "too_close_to_tell": 2}, "mean_difference": -0.0209, "mean_absolute_difference_as_percent_of_the_mean_size": 7.8, "mean_absolute_difference_in_changes_between_members_as_percent_of_their_mean_size": 16.5}}}]}